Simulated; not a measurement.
{"formula": "In4VCl6", "space_group": "P4/mnc", "property": "magnetic ground state among collinear orders", "method": {"name": "r²SCAN+U+rVV10 (U = 1 eV on V)", "program": "dft", "known_error": "On oxides and halides with a U in our tests, it told rightly whether a magnet has a net moment or is an antiferromagnet in 158 of 184, missed measured ordered moments by 0.3 μB on average, and gave an order to 10 of 11 that really have none. Its competing phases and elements may have used any of our builds. Put on one zero, their energies agreed within 0.13 meV per atom in nine of ten, but about one magnetic run in fifty ended in another state."}, "notes": ["The moments are spins alone, and a site's is that within a sphere whose radius is about 0.4 of its atom's shortest bond.", "In our tests on five chlorides and bromides, the gap in r²SCAN with a U was up to 1.5 eV too narrow."], "caution": "Some of these results are doubtful; see the notes after them.", "structure": {"cell": {"a": 8.114, "c": 8.979}, "sites": [["In", "8g", 0.146, 0.646, 0.25], ["V", "2a", 0, 0, 0], ["Cl", "4e", 0, 0, 0.2775], ["Cl", "8h", 0.1453, 0.2747, 0]], "relaxed_in": "r²SCAN+U+rVV10 (U = 1 eV on V)", "starting_structure": "a calculated one from the Alexandria database"}, "values": {"magnetic_order": "antiferromagnetic", "kind_of_order_is_decided_in_this_method": true, "net_moment_μB_per_formula_unit": 0.0, "site_moments_μB": {"V": [2.48, -2.48]}, "list_of_orders": [{"order": "the ground state's order (spins opposed in all of the V–V pairs at 7.29 Å)", "energy_meV_per_magnetic_atom": -0.9}, {"order": "spins opposed in half of the V–V pairs at 7.29 Å", "energy_meV_per_magnetic_atom": -0.7}, {"order": "parallel spins", "energy_meV_per_magnetic_atom": 0}, {"order": "no moments", "energy_meV_per_magnetic_atom": 3191}]}, "ground_state": {"method": "r²SCAN+U+rVV10", "program": "dft", "energy_above_hull_meV_per_atom": 13}, "notes_on_the_results": {"notes": ["By their coarse meshes of k-points, the list's energies can be several meV off.", "Spins are opposed in all of the V–V pairs at 7.29 Å and in none at 8.11 Å. The spins form alternating (001) layers, 4.5 Å apart. With its spins parallel, the net moment is 3.00 μB per formula unit, which counts the spin outside the spheres too. The spins lie 7.3 Å or more apart and hardly couple, so they would be paramagnetic at all but the lowest temperatures.", "This is the lowest state found from four collinear starts. The list's distances and energies, per V, are from rougher runs with fewer k-points, on the structure relaxed from parallel spins. With the full k-points, and relaxed only where that promised a gain, this state lies 0.9 meV per V below parallel spins. Relaxing this order promised next to no gain, so its structure is the one to which the parallel start relaxed. In the list, the state at +3191 is a metal."]}}